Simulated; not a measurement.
{"formula": "YPt3", "space_group": "Pm-3m", "property": "relaxed structure and ground state", "method": {"name": "rev-vdW-DF2", "program": "VASP 6.6.1", "in_general": "The crystal is relaxed with density functional theory in VASP, a plane-wave PAW code, using rev-vdW-DF2, a nonlocal van der Waals functional, with spin. DFT starts from a learned potential's guess (PET-MAD or PET-OMat) where that lies near the starting structure, and from the starting structure too where the guess goes far. A few collinear magnetic orders are tried wherever a moment survives, and the relaxation keeps the starting symmetry unless such an order lowers it. All this is at 0 K, for perfectly ordered crystals, without zero-point energy, spin–orbit coupling or a Hubbard U. VASP gives the energies, forces and stresses, and our own optimiser moves the atoms and the cell, with the stress corrected for the finite cutoff."}, "values": {"volume_Å3_per_atom": 17.21, "density_g_per_cm3": 16.26, "formation_energy_eV_per_atom": -1.027, "band_gap_eV": 0.0, "magnetic_order": "none"}, "structure": {"cell": {"a": 4.098}, "sites": [["Y", "1a", 0, 0, 0], ["Pt", "3c", 0, 0.5, 0.5]], "relaxed_in": "rev-vdW-DF2", "starting_structure": "a measured one from the Crystallography Open Database", "before_relaxation": {"space_group": "Pm-3m", "cell": {"a": 4.069}, "sites": [["Y", "1a", 0, 0, 0], ["Pt", "3c", 0, 0.5, 0.5]]}}, "measured": ["Measured at an unlisted temperature: a = 4.069 Å (Erdmann and Keller, Journal of Solid State Chemistry 7, 40, 1973; COD 1537937). The relaxed volume is 2.1% larger."], "notes_on_the_results": {"notes": ["Relaxed YPt₃: space group Pm-3m, 4 atoms in the primitive cell, 17.21 Å³ per atom, 16.26 g/cm³", "Neighbours: Y has 12 Pt at 2.90 Å [cuboctahedron]. Pt has 4 Y at 2.90 Å and 8 Pt at 2.90 Å [cuboctahedron].", "Formation energy: −1.027 eV per atom, from hcp Y (space group P6_3/mmc) and fcc Pt (space group Fm-3m).", "Magnetism: no moments. No lower state came from starting with parallel or opposed spins.", "Band gap (rev-vdW-DF2): none, so it is a metal. The density of states at the Fermi level, averaged over about 0.1 eV, is 0.77 per eV per atom."]}, "run_times": {"this_calculation": ["VASP, rev-vdW-DF2 single point, 10 runs (light settings): from 16 s (4 atoms, 432 k-points) to 4.5 min (4 atoms, 5×5×5 k-mesh, spin-polarised) on 16 vCPUs, summing to 12 min.", "The learned potential PET-OMat, finite-difference Hessian to precondition DFT's relaxation, 2 runs (4 atoms): 11 s each on 4 vCPUs (AMD EPYC).", "VASP, rev-vdW-DF2 relaxation, 2 runs (4 atoms): 34 s (7×7×7 k-mesh, 2 steps) and 77 s (1,458 k-points, 3 steps) on 16 vCPUs (AMD EPYC).", "VASP, rev-vdW-DF2 single point with band energies (4 atoms, 686 k-points, bands at 78 k-points): 30 s on 16 vCPUs (Intel Xeon).", "Together these used 3.9 vCPU-hours."]}}